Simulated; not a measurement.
{"formula": "NaCdP", "space_group": "Pnma", "property": "elastic stiffness", "method": {"name": "r²SCAN, from the stresses under strains of about 1% with the atoms relaxed, at 0 K", "program": "our DFT code", "known_error": "In our tests of r²SCAN on semiconductors and insulators without moments, the bulk modulus was typically 6% from the measured one (167 crystals), and the shear modulus 4%, mostly too high (57)."}, "notes": ["The constants are the independent ones, in Voigt's notation, with x along a and y in the plane of a and b.", "The first three moduli are a polycrystal's, as Hill's means of Reuss's and Voigt's bounds, and they give the sound speeds and the Debye temperature. The hydrostatic bulk modulus is a single crystal's, in the limit of zero pressure. The minimum conductivity is Cahill's estimate of what vibrations alone would carry in the same solid fully disordered, at high temperature, and isn't the crystal's.", "An elastically stable crystal can still have unstable vibrations."], "values": {"bulk_modulus_GPa": 50.5, "shear_modulus_GPa": 26.8, "young_modulus_GPa": 68.4, "poisson_ratio": 0.27, "elastically_stable": true, "elastic_constants_GPa": {"C11": 79.7, "C12": 19.9, "C13": 31.6, "C22": 97.8, "C23": 40.9, "C33": 99.6, "C44": 29.7, "C55": 29.4, "C66": 17.5}, "density_g_per_cm3": 4.41, "hydrostatic_bulk_modulus_GPa": 49.8, "bulk_modulus_bounds_GPa": [49.8, 51.3], "shear_modulus_bounds_GPa": [26.0, 27.6], "universal_anisotropy_index": 0.34, "bulk_over_shear_modulus": 1.88, "young_moduli_along_x_y_z_GPa": [69.1, 80.3, 75.3], "linear_compressibilities_along_x_y_z_per_TPa": [9.15, 6.49, 4.47], "longitudinal_sound_speed_km_per_s": 4.43, "transverse_sound_speed_km_per_s": 2.47, "mean_sound_speed_km_per_s": 2.75, "debye_temperature_K": 297, "minimum_lattice_thermal_conductivity_W_per_m_K": 0.69}, "structure": {"cell": {"a": 7.385, "b": 4.344, "c": 7.816}, "sites": [["Na", "4c", 0.0175, 0.25, 0.1734], ["Cd", "4c", 0.1535, 0.25, 0.5761], ["P", "4c", 0.2811, 0.25, 0.8919]], "relaxed_in": "r²SCAN", "starting_structure": "a calculated one from the Open Quantum Materials Database"}, "ground_state": {"method": "r²SCAN", "program": "our DFT code", "energy_above_hull_meV_per_atom": 0, "magnetic_order": "none"}, "notes_on_the_results": {"notes": ["The remaining notes are on the crystal's structure and ground state.", "An estimate puts this formula's other structure higher. It rests on a stored DFT result in ABINIT's r²SCAN, shifted by a fit to the scale of our DFT code's r²SCAN. Only the shift depends on a structure that a learned potential relaxed.", "At its size, the gap in r²SCAN is typically 20 to 40% too narrow, by our tests, and can be under half the real one."]}, "run_times": {"this_property": ["Our DFT code, r²SCAN relaxation in a fixed cell for the elastic constants, 7 runs (12 atoms, 224 k-points): from 9 s to 26 s (both of those: 3 steps) on 16 vCPUs, summing to 2.1 min."]}}